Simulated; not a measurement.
{"formula": "SrPdGe3", "space_group": "I4mm", "property": "Bader charges", "method": {"name": "r²SCAN, with Bader's analysis of the density", "program": "our DFT code", "known_error": "In our tests on over 100 crystals, our DFT code's and VASP's mean charges of an element differed by 0.01 e in the median, and by about 0.3 e at most, in perchlorates, where our DFT code's match a calculation with all the electrons."}, "notes": ["Sites are numbered by element in the order of the structure's list, and are given only where an element's atoms differ by 0.05 e or more.", "A Bader charge is not an oxidation state: in a salt it's usually smaller, and in an alloy it also counts how the atoms share the space.", "Our own script averages the atoms' charges, and gives any maximum of the density on a bond between two like atoms of a non-metal or metalloid to those atoms.", "Electrons between the atoms, as in an electride, count as an atom's unless the density has a maximum there."], "values": {"mean_charges_e": {"Sr": 1.41, "Pd": -0.78, "Ge": -0.21}, "charges_of_unlike_sites_e": {"Ge1": -0.38, "Ge2": -0.12}, "mean_basin_volumes_Å3": {"Sr": 18.7, "Pd": 21.9, "Ge": 20.9}}, "structure": {"cell": {"a": 4.484, "c": 10.277}, "sites": [["Sr", "2a", 0, 0, 0], ["Pd", "2a", 0, 0, 0.356], ["Ge", "2a", 0, 0, 0.5999], ["Ge", "4b", 0, 0.5, 0.245]], "relaxed_in": "r²SCAN", "starting_structure": "a calculated one from the Materials Project"}, "ground_state": {"method": "r²SCAN", "program": "our DFT code", "energy_above_hull_meV_per_atom": 0, "magnetic_order": "none"}, "run_times": {"this_property": ["Our DFT code, r²SCAN single point with Bader charges (5 atoms, 864 k-points): 17 s on 4 vCPUs (AMD EPYC)."]}}